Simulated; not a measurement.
{"formula": "MgCd2S3", "space_group": "Cmc2_1", "property": "band gap", "method": {"name": "HSE06, without phonons or spin–orbit coupling, but for the values that name the coupling", "program": "dft", "known_error": "In our tests on 150 semiconductors to which it gave 1 to 4 eV, HSE06 missed the measured gap by 0.3 eV on average, and was up to about 1 eV too narrow in ionic ones."}, "structure": {"cell": {"a": 12.341, "b": 7.125, "c": 6.669}, "sites": [["Mg", "4a", 0, 0.1645, 0], ["Cd", "8b", 0.1652, 0.3313, 0.4989], ["S", "4a", 0, 0.1559, 0.3675], ["S", "8b", 0.1617, 0.3289, 0.8817]], "relaxed_in": "r²SCAN", "starting_structure": "a calculated one from the Alexandria database"}, "values": {"band_gap_eV": 2.94, "gap_type": "direct", "valence_top_at": "Γ", "conduction_bottom_at": "Γ", "least_direct_gap_eV": 2.94, "band_gap_with_spin_orbit_eV": 2.92}, "ground_state": {"method": "r²SCAN", "program": "dft", "energy_above_hull_meV_per_atom": 8, "band_gap_eV": 2.41, "magnetic_order": "none"}, "notes_on_the_results": {"notes": ["The gap with spin–orbit coupling is HSE06's, less the 0.02 eV that the coupling takes from the gap in r²SCAN on this structure."]}, "run_times": {"this_property": ["HSE06 single point with band energies (12 atoms, 36 k-points, bands at 2 k-points): 33 s on 16 vCPUs (AMD EPYC).", "r²SCAN+SOC single point with band energies (12 atoms, 36 k-points, with a search for the band edges over many further k-points): 45 s on 16 vCPUs (AMD EPYC).", "Together these used 21 vCPU-minutes.", "Of these, the runs added for a study of the band edges with spin–orbit coupling (methods run: r²SCAN+SOC) used 12 vCPU-minutes.", "A calculation may also rest on runs that weren't added for it."]}}